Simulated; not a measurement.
{"formula": "LiZnNbO4", "space_group": "P4_322", "property": "surface energy and band edges", "of": {"face": "(1 0 0)", "termination": "half a plane of Li, with 2 O at 0.10 Å beneath it as cut"}, "method": {"name": "r²SCAN on a slab, with HSE06 for the band edges that are marked so", "program": "dft", "known_error": "In our tests on ten faces, ionisation energies were on average 0.4 eV off in HSE06 and 0.8 in r²SCAN, and up to 1.1 and 1.7 too low (MgO), and seven faces' affinities 0.3 and 0.4 eV off on average, and up to 0.9 and 1.2; the surface energy is untested."}, "notes": ["The band edges are the crystal's own, and leave out the face's states in the gap.", "The cut leaves half of one plane on each side, and a face that ends in a whole plane can have very different values.", "The cut breaks 11.8 Li–O (2.00 to 2.29 Å) and 7.9 Zn–O (1.96 Å) bonds per nm², for the two new faces together.", "The slab is bare and stoichiometric. A learned potential (PET-OMat) chose its cut and starting positions, from which r²SCAN relaxed it, with its middle held. A reconstruction may have been missed.", "The remaining notes are on the crystal's structure and ground state.", "In a wide-gap oxide of Ti, V, Nb, Ta, Mo or W, the gap in r²SCAN is typically 0 to 15% below the measured edge of absorption, by our tests."], "caution": "Some of these results are doubtful; see the notes after them.", "values": {"surface_energy_J_per_m2": 0.79, "ionisation_energy_eV": 6.46, "electron_affinity_eV": 3.04, "ionisation_energy_hse06_eV": 7.29, "electron_affinity_hse06_eV": 2.71, "gap_at_face_eV": 3.3, "filled_surface_states_above_valence_top_eV": 0.12, "tensile_surface_stress_averaged_over_directions_N_per_m": 0.2, "outer_atoms_move_out_from_slab_middle_A": {"Li": -0.08}}, "structure": {"cell": {"a": 6.075, "c": 8.356}, "sites": [["Li", "4a", 0, 0.2153, 0], ["Zn", "4c", 0.2589, 0.2589, 0.625], ["Nb", "4b", 0.5, 0.2128, 0], ["O", "8d", 0.0163, 0.2631, 0.2529], ["O", "8d", 0.2657, 0.4816, 0.0159]], "relaxed_in": "r²SCAN", "starting_structure": "a measured one from the Crystallography Open Database", "slab": {"atoms": 84, "thickness_A": 18.2, "surface_cell": {"a": 6.07, "b": 8.36, "gamma": 90.0}}}, "ground_state": {"method": "r²SCAN", "program": "dft", "energy_above_hull_meV_per_atom": 0, "magnetic_order": "none"}, "notes_on_the_results": {"notes": ["Relaxing forms new Li–O bonds of 1.93 Å in place of severed ones.", "It moves Li atoms by up to 1.7 Å, so the values are of a face that has rearranged, and may no longer end as it was cut."]}, "run_times": {"this_property": ["The learned potential PET-OMat, first guess at the structure, which DFT may not use (28 atoms): 8 s on 4 vCPUs (AMD EPYC).", "The learned potential PET-OMat, screening and relaxations of candidate slabs, 4 runs: from 3.5 min (at most 128 atoms, 1 face) to 13 min (at most 128 atoms, 10 faces) on 16 vCPUs (AMD EPYC), summing to 26 min.", "r²SCAN relaxation in a fixed cell, 6 runs (cell with vacuum): from 23 s (84 atoms, 4 k-points, 7 steps) to 2.2 min (168 atoms, 4 k-points, 7 steps) on 16 vCPUs, summing to 6.3 min.", "r²SCAN single point, 8 runs (cell with vacuum): from 12 s (84 atoms, 4 k-points) to 84 s (168 atoms, 9 k-points) on 16 vCPUs, summing to 6.1 min.", "r²SCAN single point, 4 runs: from 16 s (28 atoms, 48 k-points) to 28 s (56 atoms, 3×3×3 k-mesh) on 4 vCPUs (Intel Xeon), summing to 86 s.", "r²SCAN single point with band energies, 3 runs (bands at 16 k-points, cell with vacuum): from 49 s (84 atoms, 12 k-points) to 6.6 min (168 atoms, 9 k-points) on 16 vCPUs, summing to 11 min.", "r²SCAN single point with band energies, 2 runs (28 atoms, bands at 1 k-point): 17 s (32 k-points) and 20 s (3×3×3 k-mesh) on 4 vCPUs (Intel Xeon).", "HSE06 single point with band energies (28 atoms, 3×3×3 k-mesh, bands at 2 k-points): 24 s on 16 vCPUs (AMD EPYC).", "HSE06 single point, 3 runs (4 k-points, cell with vacuum): from 38 s (56 atoms) to 2.1 min (84 atoms) on 16 vCPUs, summing to 4.6 min.", "Together these used 15 vCPU-hours.", "These runs were for 3 cuts of its faces together."]}}